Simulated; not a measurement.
{"formula": "La2MnIr3Sb4", "space_group": "P-4m2", "property": "Mössbauer parameters", "of": {"nucleus": "121Sb"}, "method": {"name": "r²SCAN", "program": "dft", "known_error": "In our tests its isomer shifts missed 16 measured ones by 0.5 mm/s on average, and its quadrupole couplings missed 83 measured ones of various elements, three of them Sb's, by 10% in the median."}, "notes": ["The parameters are for atoms at rest. Velocities are for the γ ray of 37.13 keV. The coupling is eQVzz, for the ground level's tabulated quadrupole moment Q of −543 mb (Stone, IAEA, INDC(NDS)-0833, 2021). A site's number counts its element's sites in the structure's order.", "The hyperfine field rests on the calculated magnetic order, leaves out its orbital and dipolar parts, and isn't given as a value. At Sb in Pd₂MnSb it was 15% too large (Phys. Rev. C 13, OSTI 7362589).", "The isomer shift is against InSb, from the density at the nucleus by a straight line that is fitted to the measured shifts of 16 sites. In our tests that line put InSb itself at +0.47 mm/s, and not at zero. How well it ranks similar crystals hasn't been tested.", "Spin–orbit coupling is left out, which can move the gradients at and beside Ir and Sb. In our tests it moved some heavy elements' by next to nothing, and Bi's in Bi₂Se₃ by over half.", "The gradients are those of the magnetic state, whose order, uneven filling of the orbitals or slight distortion can give a site a gradient or an asymmetry that the structure's symmetry forbids.", "The remaining notes are on the crystal's structure and ground state.", "r²SCAN can give a metal moments that are too large, or that the real one lacks, and can choose the wrong order."], "caution": "The crystal's structure or ground state is in some doubt; see the notes after the results.", "structure": {"cell": {"a": 4.569, "c": 10.684}, "sites": [["La", "2g", 0, 0.5, 0.252], ["Mn", "1a", 0, 0, 0], ["Ir", "1b", 0.5, 0.5, 0], ["Ir", "2g", 0, 0.5, 0.6189], ["Sb", "1c", 0.5, 0.5, 0.5], ["Sb", "1d", 0, 0, 0.5], ["Sb", "2g", 0, 0.5, 0.8644]], "relaxed_in": "r²SCAN", "starting_structure": "a calculated one from the Alexandria database"}, "values": {"sites": {"Sb1": {"isomer_shift_mm_per_s": 1.89, "quadrupole_coupling_mm_per_s": 4.94, "Vzz_1e21_V_per_m2": -11.3, "asymmetry": 0, "Vzz_axis": "along c", "contact_hyperfine_field_T": null}, "Sb2": {"isomer_shift_mm_per_s": 2.07, "quadrupole_coupling_mm_per_s": 4.89, "Vzz_1e21_V_per_m2": -11.2, "asymmetry": 0, "Vzz_axis": "along c", "contact_hyperfine_field_T": null}, "Sb3": {"isomer_shift_mm_per_s": 2.36, "quadrupole_coupling_mm_per_s": 1.81, "Vzz_1e21_V_per_m2": -4.14, "asymmetry": 0.59, "Vzz_axis": "at right angles to c", "contact_hyperfine_field_T": null}}, "mean_isomer_shift_mm_per_s": 2.17}, "ground_state": {"method": "r²SCAN", "program": "dft", "energy_above_hull_meV_per_atom": 97, "magnetic_order": "ferromagnetic", "kind_of_order_is_decided_in_this_method": false}, "notes_on_the_results": {"notes": ["At Sb1 the calculation gives a contact hyperfine field of −4.0 T, counted as positive along the crystal's net spin moment.", "At Sb2 the calculation gives a contact hyperfine field of −0.8 T, counted as positive along the crystal's net spin moment.", "At Sb3 the calculation gives a contact hyperfine field of −4.1 T, counted as positive along the crystal's net spin moment.", "By Löwdin's projections, Sb1's valence shell holds 1.54 s and 3.34 p electrons, of which the p orbital along the axis of Vzz holds 1.22 electrons, and the two across it 1.06 each on average; Sb2's valence shell holds 1.52 s and 3.33 p electrons, of which the p orbital along the axis of Vzz holds 1.22 electrons, and the two across it 1.06 each on average; Sb3's valence shell holds 1.55 s and 3.71 p electrons, of which the p orbital along the axis of Vzz holds 1.29 electrons, and the two across it 1.21 each on average. These counts move charge from anions to cations, so they compare only between sites with like neighbours, and to about 0.03 electron. In our tests an imbalance of under 0.2 electron followed the gradient poorly. In a few test crystals an s electron was worth about −19 mm/s of shift, and a p electron +1.", "The remaining notes are on the crystal's structure and ground state.", "The magnetic order is undecided, since the lowest states are too close to rank with confidence."]}, "run_times": {"this_property": ["r²SCAN single point with electric field gradients, 2 runs (10 atoms, spin-polarised): 73 s (784 k-points) and 83 s (1,800 k-points) on 16 vCPUs.", "r²SCAN single point (10 atoms, 512 k-points, spin-polarised): 1.9 min on 16 vCPUs (Intel Xeon).", "Together these used 72 vCPU-minutes."]}}